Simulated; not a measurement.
{"formula": "WS2", "space_group": "P6_3/mmc", "property": "point defect", "of": {"defect": "S on W's site"}, "method": {"name": "HSE06 supercell at one k-point, with the atoms relaxed from where r²SCAN+rVV10 left them after a search in PBEsol, and corrected for its size, with r²SCAN+rVV10's changes of energy in a larger supercell of 114 atoms", "program": "VASP 6.6.1, with our DFT code for the band gap and the permittivities, and pydefect 0.10.1 for the correction", "known_error": "This sort of defect wasn't checked systematically, but donors' levels deeper than 0.1 eV were 0.3 eV from measured ones on average, and anion vacancies' 0.5 eV; those tests had no larger supercell and no relaxation in the hybrid."}, "notes": ["Charges from +2 to −2 were calculated, in a supercell of 54 atoms whose images lie 9.5 Å apart. There, at one mean-value k-point, away from Γ, VASP relaxed 17 defect structures with PBEsol, and then, with r²SCAN+rVV10, the best at each charge that the defect held. A relaxation stops, often at its first step in the second functional, once it is predicted to gain under 4 meV more in the first or 8 meV in the second, and that gain is counted. One that runs out of steps may have up to 50 meV left. The size correction (after Kumagai and Oba) uses a static permittivity of 5.4 to 13.3 by axis.", "Only the nearest neighbours are listed, so longer bonds may be left out.", "The remaining notes are on the crystal's structure and ground state.", "The gap in r²SCAN+rVV10 is typically 20 to 30% too narrow, by our tests."], "structure": {"cell": {"a": 3.17, "c": 12.492}, "sites": [["W", "2c", "1/3", "2/3", 0.25], ["S", "4f", "1/3", "2/3", 0.6249]], "relaxed_in": "r²SCAN+rVV10", "starting_structure": "a measured one from the Crystallography Open Database"}, "values": {"host_band_gap_eV": 1.59, "stable_charges": [0, -1], "transition_levels": [{"charges": "0/-1", "above_valence_band_eV": 0.93, "below_conduction_band_eV": 0.66}], "capture_of_a_carrier": {"charge_before": -1, "captures": "hole", "zero_phonon_line_eV": 0.93, "relaxation_energy_eV": 0.04, "mean_phonon_energy_meV": null, "huang_rhys_factor": null, "classical_barrier_to_nonradiative_capture_eV": null, "emission_peak_if_radiative_eV": 0.89, "emission_width_at_300_K_eV": 0.11}}, "ground_state": {"method": "r²SCAN+rVV10", "program": "our DFT code", "energy_above_hull_meV_per_atom": 0, "magnetic_order": "none"}, "notes_on_the_results": {"notes": ["VASP then relaxed the perfect cell and five of the defect's structures in HSE06, on the same lattice but without dispersion forces. The perfect cell's atoms moved by up to 0.02 Å, which gained 0.13 eV, and the defect's structures were given the same moves beforehand. The valence-band top is the perfect cell's highest level, moved by r²SCAN's step from its k-point to the true top. The gap of 1.59 eV is HSE06's by our DFT code on r²SCAN's structure, plus the 0.01 eV by which relaxing widened it at the cell's k-point. These values leave out spin–orbit coupling, which narrows the ground state's gap by 0.05 eV.", "With r²SCAN+rVV10, VASP also relaxed the states that are stable or nearly so in a larger supercell, of 114 atoms whose images lie 13.8 Å apart, and corrected them likewise. That changed their energies by +0.09 eV at +1, +0.02 eV at 0, +0.04 eV at −1 and +0.07 eV at −2. HSE06 wasn't run in that cell, and its energies at those charges are given the same changes.", "As the Fermi level rises through the gap, the defect's charge goes from 0 to −1. (0/−1) lies 0.93 eV above the valence-band top and 0.66 eV below the conduction-band bottom. No positive state was found to be stable in the gap (though the crossing (+1/0) lies only 0.29 eV inside the valence band).", "Counting from the valence-band top, the study from r²SCAN+rVV10's energies, in HSE06's gap of 1.58 eV on r²SCAN's structure, has (0/−1) at 0.88 eV; (−1/−2) at 1.54 eV.", "At a charge of 0, it has 4 S at 2.27 Å and 2 W at 2.60 Å, where W had 6 S at 2.40 Å, and lies 0.8 Å off the site. At a charge of −1, with one unpaired electron and 70% of the atoms' spin on two W, it has 4 S at 2.28 Å and 2 W at 2.60 Å, where W had 6 S at 2.40 Å, and lies 0.7 Å off the site.", "The defect's own relaxation in HSE06 gained 0.01 eV at +2, 0.01 eV at +1, 0.01 eV at 0, 0.01 eV at −1 and 0.01 eV at −2.", "At a charge of −1 the defect can capture a hole from the valence-band top, which frees 0.93 eV. The atoms then move, by 0.6 amu^½ Å in mass-weighted distance, and give 0.04 eV to phonons, so the emission peaks at 0.89 eV. They relax too little within the cell for the phonons' energy to be told from noise, but by a classical estimate the band is 0.11 eV wide at half its height at 300 K. As it came, that energy is 43 meV, for a Huang–Rhys factor of 0.9, which is only for information. The two states' parabolas cross 5.1 eV up, which is the classical barrier to capture without light. Any error in HSE06's gap passes into these energies. With so little relaxation the barrier can't be told from noise either. In our one test, HSE06 put the emission of C in GaN 0.6 eV too low."]}, "run_times": {"this_property": ["Our DFT code, r²SCAN single point, 2 runs (6 atoms): 5 s (98 k-points) and 5 s (432 k-points) on 4 vCPUs (AMD EPYC).", "Our DFT code, r²SCAN single point with band energies, 4 runs (6 atoms): from 4 s (98 k-points, bands at 7 k-points) to 5 s (98 k-points, bands at 21 k-points) on 4 vCPUs (AMD EPYC), summing to 18 s.", "Our DFT code, HSE06 single point with band energies (6 atoms, 243 k-points, bands at 4 k-points): 33 s on 16 vCPUs (AMD EPYC).", "Our DFT code, r²SCAN DFPT Γ-point phonons, permittivity and Born charges with their ground state (6 atoms, 243 k-points, 243-point k-mesh for the density and further k-points of its own for the field's response): 18 s on 16 vCPUs (AMD EPYC).", "pydefect, finite-size charge corrections, 23 runs: 2 to 5 s each on 4 vCPUs, summing to 58 s.", "Its runs, timed or not, include those on the perfect crystal, and the semilocal search for the defect's structures."]}}